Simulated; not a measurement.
{"formula": "Y4Se3S", "space_group": "Cmmm", "property": "plasma frequency and Fermi velocity", "method": {"name": "r²SCAN", "program": "The DFT code and BoltzTraP2 26.3.1", "known_error": "In our tests on 28 metals, its plasma frequencies missed the measured ones by 13% in the median and were mostly too high, most of all in the magnets Fe and FeSn, at 1.7 and 2.6 times the measured."}, "notes": ["BoltzTraP2 interpolated the bands from 1233 irreducible k-points. The sums over the Fermi surface are at 300 K, without spin–orbit coupling. The plasma frequency is Drude's, unscreened. All electrons are taken to have one mean free path λ, which isn't calculated. Correlations that make electrons heavier are left out."], "values": {"plasma_frequency_eV": 3.71, "rms_fermi_velocity_1e5_m_per_s": 5.72, "resistivity_times_mean_free_path_1e-16_ohm_m2": 22.3, "lowest_plasma_frequency_eV": 2.96, "highest_plasma_frequency_eV": 4.51, "resistivity_times_mean_free_path_along_best_axis_1e-16_ohm_m2": 16.1, "resistivity_times_mean_free_path_along_worst_axis_1e-16_ohm_m2": 33.1}, "structure": {"cell": {"a": 8.084, "b": 11.429, "c": 4.032}, "sites": [["Y", "4g", 0.2279, 0, 0], ["Y", "4j", 0, 0.2371, 0.5], ["Se", "2c", 0.5, 0, 0.5], ["Se", "4e", 0.25, 0.25, 0], ["S", "2d", 0, 0, 0.5]], "relaxed_in": "r²SCAN", "starting_structure": "a calculated one from the Alexandria database"}, "ground_state": {"method": "r²SCAN", "program": "dft", "energy_above_hull_meV_per_atom": 5, "magnetic_order": "none"}, "notes_on_the_results": {"notes": ["The plasma frequency is 4.51 eV along c, 3.49 along b and 2.96 along a, with a root mean square of 3.71. On their own k-mesh, these sums have 0.37 states per eV and atom at the Fermi level.", "The resistivity times λ is 16.1 × 10⁻¹⁶ Ω m² along c, 23.6 along b and 33.1 along a, with a harmonic mean of 22.3."]}, "run_times": {"this_property": ["r²SCAN single point with band energies (8 atoms, 240 k-points, bands at 74 k-points): 18 s on 4 vCPUs (AMD EPYC).", "r²SCAN single point with band energies, 6 runs (8 atoms, 240 k-points): from 9 s (bands at 185 k-points) to 22 s (bands at 1,233 k-points) on 16 vCPUs (AMD EPYC), summing to 89 s.", "BoltzTraP2, band interpolation and Boltzmann transport, 4 runs (8 atoms, 5 bands): from 4 s (74 irreducible k-points) to 14 s (1,233 irreducible k-points) on 4 vCPUs (AMD EPYC), summing to 30 s.", "Together these used 27 vCPU-minutes."]}}